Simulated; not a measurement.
{"formula": "Y2H2Br3Cl", "space_group": "P3m1", "property": "refractive index and optical absorption", "method": {"name": "r²SCAN+rVV10 by independent particles, moved to HSE06's gap, without excitons, local fields, phonons or spin–orbit coupling", "program": "dft", "known_error": "In our tests on 54 crystals with direct gaps over 1.2 eV, it missed the refractive index measured below the gap by 3% on average, while Abbe numbers were about a quarter too high, and absorption near the edge was often only half the measured."}, "notes": ["Local fields would lower the index and the absorption most for light polarised perpendicular to its layers. In our tests on four layered semiconductors, that index less the one within the layers was 0.2 to 0.6 too high, so a large birefringence may be half the real one, and a small one many times too small or of the wrong sign.", "The onsets rest on HSE06's gap, which is too narrow in such halides, and leave out excitons, which lower a real edge and so take back part of that error. In our tests on five, that gap lay from 1.5 eV under the measured edge of absorption to 0.3 above it.", "The remaining notes are on the crystal's structure and ground state.", "The gap of a halide in r²SCAN+rVV10 is typically 25 to 35% too narrow, by our tests."], "structure": {"cell": {"a": 3.795, "c": 13.732}, "sites": [["Y", "1a", 0, 0, 0], ["Y", "1a", 0, 0, 0.4883], ["H", "1b", "1/3", "2/3", 0.4896], ["H", "1c", "2/3", "1/3", 0.9999], ["Br", "1b", "1/3", "2/3", 0.1395], ["Br", "1b", "1/3", "2/3", 0.8604], ["Br", "1c", "2/3", "1/3", 0.6284], ["Cl", "1c", "2/3", "1/3", 0.363]], "relaxed_in": "r²SCAN+rVV10", "starting_structure": "a calculated one from the Open Quantum Materials Database"}, "values": {"refractive_index_at_long_wavelengths": 2.05, "electronic_permittivity": 4.2, "refractive_index_at_589_nm": 2.11, "refractive_index_at_589_nm_by_polarisation": {"across c": 2.14, "along c": 2.04}, "birefringence_at_long_wavelengths": 0.079, "birefringence_at_589_nm": 0.094, "abbe_number": 26, "onset_of_direct_absorption_at_1_per_μm_eV": 4.82, "onset_above_band_gap_eV": 0.08, "onset_of_direct_absorption_at_10_per_μm_eV": 4.92, "direct_absorption_at_589_nm_per_μm": 0, "efficiency_of_an_ideal_solar_cell_0.5_μm_thick_by_direct_absorption_percent": 0.0}, "ground_state": {"method": "r²SCAN+rVV10", "program": "dft", "energy_above_hull_meV_per_atom": 1, "magnetic_order": "none"}, "notes_on_the_results": {"notes": ["Every transition is moved up by 0.59 eV, which makes the least direct gap 4.80 eV, as in HSE06. The band gap in HSE06 is 4.74 eV, and without phonons nothing is absorbed between the two.", "The transition across r²SCAN+rVV10's least direct gap, at Γ, is forbidden or nearly so: its Kane energy 2|p|²/m is under 0.01 eV. The first transition at that point whose mean Kane energy is 1 eV or more lies 0.06 eV higher.", "Some polarisation reaches 1 per μm at 4.82 eV, and at 4.95 eV all of them do, a spread of 0.13 eV. By axis, it is first reached at 4.82 eV across c and 4.95 eV along c.", "Up to 12 eV, the mean ε₂, smoothed by 0.1 eV, has peaks of 2.8 at 5.3 eV, 6.1 at 6.6 eV, 7.6 at 7.1 eV and 7.2 at 8.3 eV."]}, "run_times": {"this_property": ["HSE06 single point with band energies (8 atoms, 36 k-points, bands at 2 k-points): 11 s on 16 vCPUs (AMD EPYC).", "r²SCAN+rVV10 single point with independent-particle optics (8 atoms, 144 k-points, 69 bands, k·p interpolation between the k-points): 36 s on 4 vCPUs (AMD EPYC).", "r²SCAN+rVV10 single point with independent-particle optics (8 atoms, 144 k-points, 1 k-point for the optics, 28 empty bands): 22 s on 4 vCPUs (AMD EPYC).", "Together these used 6.8 vCPU-minutes."]}}